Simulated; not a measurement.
{"formula": "HfGeS", "space_group": "I4/mmm", "property": "band gap", "method": {"name": "HSE06, without phonons or spin–orbit coupling", "program": "dft", "known_error": "In our tests HSE06 closed several narrow gaps, of up to 0.3 eV, and an optical one of 0.75 eV. A zero can also be false where the real crystal has a lower symmetry."}, "notes": ["The calculation keeps the crystal's symmetry, so it could miss a gap that needs orbitals or charges to order, or atoms to pair."], "caution": "The crystal's structure or ground state is in some doubt; see the notes after the results.", "values": {"band_gap_eV": 0.0}, "structure": {"cell": {"a": 3.625, "c": 15.905}, "sites": [["Hf", "4e", 0, 0, 0.1383], ["Ge", "4c", 0, 0.5, 0], ["S", "4e", 0, 0, 0.309]], "relaxed_in": "r²SCAN", "starting_structure": "a calculated one from the Alexandria database"}, "ground_state": {"method": "r²SCAN", "program": "dft", "energy_above_hull_meV_per_atom": 80, "band_gap_eV": 0.0, "band_gap_with_spin_orbit_eV": 0.0, "magnetic_order": "none"}, "notes_on_the_results": {"notes": ["The remaining notes are on the crystal's structure and ground state.", "The crystal lies 80 meV per atom above another structure of this formula, a measured one (COD 1538439) in space group P4/nmm."]}, "run_times": {"this_property": ["HSE06 single point with band energies (6 atoms, 144 k-points, bands at 9 k-points): 16 s on 16 vCPUs (Intel Xeon)."]}}